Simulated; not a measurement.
{"formula": "C11H13F3O7", "space_group": "P2_1", "property": "electric field gradients and quadrupole couplings", "method": {"name": "r²SCAN+rVV10", "program": "dft", "known_error": "In our tests on 74 crystals, 83 quadrupole couplings of various elements lay typically 10% from the measured ones, and within 25% four times in five, though small ones can be far off."}, "notes": ["The gradients are for atoms at rest. Vzz is the tensor's principal value of largest size. A coupling is the size of eQVzz/h, for the isotope's tabulated quadrupole moment Q (Stone, IAEA, INDC(NDS)-0833, 2021). A site's number counts its element's sites in the structure's order.", "Our tests had no ²H. Where water or a CH₃, NH₃ or NH₄ group turns, a measured coupling is an average, and can be far smaller.", "The remaining notes are on the crystal's structure and ground state.", "In a crystal of molecules, the gap in r²SCAN+rVV10 was typically 35 to 45% narrower than by G₀W₀ in our tests."], "caution": "Some of these results are doubtful; see the notes after them.", "structure": {"cell": {"a": 5.483, "b": 13.574, "c": 8.95, "beta": 103.07}, "sites": [["C", "2a", -0.0011, 0, 0.4456], ["C", "2a", -0.0105, 0.1728, 0.4332], ["C", "2a", 0.0274, 0.9903, 0.2815], ["C", "2a", 0.0251, 0.1762, 0.2694], ["C", "2a", 0.0935, 0.8285, 0.1954], ["C", "2a", 0.089, 0.339, 0.1856], ["C", "2a", 0.1474, 0.0818, 0.2319], ["C", "2a", 0.2526, 0.0864, 0.8403], ["C", "2a", 0.2926, 0.7542, 0.1933], ["C", "2a", 0.2903, 0.4122, 0.1827], ["C", "2a", 0.323, 0.0791, 0.0103], ["H", "2a", 0.1584, 0.6865, 0.8072], ["H", "2a", 0.2072, 0.1634, 0.8122], ["H", "2a", 0.1566, 0.4771, 0.7928], ["H", "2a", 0.1782, 0.9953, 0.5295], ["H", "2a", 0.2196, 0.6961, 0.1117], ["H", "2a", 0.0887, 0.0417, 0.7929], ["H", "2a", 0.221, 0.4689, 0.0978], ["H", "2a", 0.3475, 0.0831, 0.2855], ["H", "2a", 0.3434, 0.4453, 0.2969], ["H", "2a", 0.3542, 0.7233, 0.3084], ["H", "2a", 0.4544, 0.7893, 0.1641], ["H", "2a", 0.4099, 0.0651, 0.7925], ["H", "2a", 0.4552, 0.3766, 0.1588], ["O", "2a", 0.1333, 0.8506, 0.8624], ["O", "2a", 0.128, 0.5887, 0.5346], ["O", "2a", 0.127, 0.3202, 0.8626], ["O", "2a", 0.1153, 0.0781, 0.0687], ["O", "2a", 0.1927, 0.91, 0.2745], ["O", "2a", 0.1904, 0.2546, 0.2548], ["O", "2a", 0.4665, 0.5779, 0.9112], ["F", "2a", 0.1515, 0.7485, 0.5389], ["F", "2a", 0.1521, 0.427, 0.5229], ["F", "2a", 0.2176, 0.1817, 0.5336]], "relaxed_in": "r²SCAN+rVV10", "starting_structure": "a measured one from the Crystallography Open Database"}, "values": {"sites": {"C1": {"Vzz_1e21_V_per_m2": -4.71, "asymmetry": 0.73}, "C2": {"Vzz_1e21_V_per_m2": -3.89, "asymmetry": 0.41}, "C3": {"Vzz_1e21_V_per_m2": 4.09, "asymmetry": 0.44}, "C4": {"Vzz_1e21_V_per_m2": 3.93, "asymmetry": 0.5}, "C5": {"Vzz_1e21_V_per_m2": -4.12, "asymmetry": 0.83}, "C6": {"Vzz_1e21_V_per_m2": -4.12, "asymmetry": 0.82}, "C7": {"Vzz_1e21_V_per_m2": 4.11, "asymmetry": 0.37}, "C8": {"Vzz_1e21_V_per_m2": 1.2, "asymmetry": 0.13}, "C9": {"Vzz_1e21_V_per_m2": 1.24, "asymmetry": 0.43}, "C10": {"Vzz_1e21_V_per_m2": 1.21, "asymmetry": 0.71}, "C11": {"Vzz_1e21_V_per_m2": -4.07, "asymmetry": 0.85}, "H1": {"Vzz_1e21_V_per_m2": 2.54, "asymmetry": 0.05, "isotope": "2H", "quadrupole_coupling_size_MHz": 0.175, "highest_NQR_line_MHz": 0.134}, "H2": {"Vzz_1e21_V_per_m2": 2.7, "asymmetry": 0.01, "isotope": "2H", "quadrupole_coupling_size_MHz": 0.186, "highest_NQR_line_MHz": 0.14}, "H3": {"Vzz_1e21_V_per_m2": 2.53, "asymmetry": 0.04, "isotope": "2H", "quadrupole_coupling_size_MHz": 0.175, "highest_NQR_line_MHz": 0.133}, "H4": {"Vzz_1e21_V_per_m2": 2.54, "asymmetry": 0.04, "isotope": "2H", "quadrupole_coupling_size_MHz": 0.175, "highest_NQR_line_MHz": 0.133}, "H5": {"Vzz_1e21_V_per_m2": 2.8, "asymmetry": 0.04, "isotope": "2H", "quadrupole_coupling_size_MHz": 0.194, "highest_NQR_line_MHz": 0.147}, "H6": {"Vzz_1e21_V_per_m2": 2.87, "asymmetry": 0.06, "isotope": "2H", "quadrupole_coupling_size_MHz": 0.198, "highest_NQR_line_MHz": 0.151}, "H7": {"Vzz_1e21_V_per_m2": 2.78, "asymmetry": 0.04, "isotope": "2H", "quadrupole_coupling_size_MHz": 0.192, "highest_NQR_line_MHz": 0.146}, "H8": {"Vzz_1e21_V_per_m2": 2.53, "asymmetry": 0.04, "isotope": "2H", "quadrupole_coupling_size_MHz": 0.175, "highest_NQR_line_MHz": 0.133}, "H9": {"Vzz_1e21_V_per_m2": 2.78, "asymmetry": 0.04, "isotope": "2H", "quadrupole_coupling_size_MHz": 0.192, "highest_NQR_line_MHz": 0.146}, "H10": {"Vzz_1e21_V_per_m2": 2.78, "asymmetry": 0.04, "isotope": "2H", "quadrupole_coupling_size_MHz": 0.192, "highest_NQR_line_MHz": 0.146}, "H11": {"Vzz_1e21_V_per_m2": 2.72, "asymmetry": 0.05, "isotope": "2H", "quadrupole_coupling_size_MHz": 0.188, "highest_NQR_line_MHz": 0.143}, "H12": {"Vzz_1e21_V_per_m2": 2.9, "asymmetry": 0.04, "isotope": "2H", "quadrupole_coupling_size_MHz": 0.2, "highest_NQR_line_MHz": 0.152}, "H13": {"Vzz_1e21_V_per_m2": 2.72, "asymmetry": 0.04, "isotope": "2H", "quadrupole_coupling_size_MHz": 0.188, "highest_NQR_line_MHz": 0.143}, "O1": {"Vzz_1e21_V_per_m2": -14.6, "asymmetry": 0.03, "Vzz_axis": "at 88° to its shortest bond (to C)", "isotope": "17O", "quadrupole_coupling_size_MHz": 9.02, "highest_NQR_line_MHz": 2.71}, "O2": {"Vzz_1e21_V_per_m2": -18.0, "asymmetry": 0.92, "Vzz_axis": "at 90° to its shortest bond (to C)", "isotope": "17O", "quadrupole_coupling_size_MHz": 11.1, "highest_NQR_line_MHz": 2.99}, "O3": {"Vzz_1e21_V_per_m2": -14.6, "asymmetry": 0.02, "Vzz_axis": "at 88° to its shortest bond (to C)", "isotope": "17O", "quadrupole_coupling_size_MHz": 9.05, "highest_NQR_line_MHz": 2.72}, "O4": {"Vzz_1e21_V_per_m2": 16.1, "asymmetry": 0.41, "Vzz_axis": "at 35° to its shortest bond (to C)", "isotope": "17O", "quadrupole_coupling_size_MHz": 9.97, "highest_NQR_line_MHz": 2.9}, "O5": {"Vzz_1e21_V_per_m2": 16.3, "asymmetry": 0.41, "Vzz_axis": "at 35° to its shortest bond (to C)", "isotope": "17O", "quadrupole_coupling_size_MHz": 10.1, "highest_NQR_line_MHz": 2.93}, "O6": {"Vzz_1e21_V_per_m2": 16.5, "asymmetry": 0.39, "Vzz_axis": "at 35° to its shortest bond (to C)", "isotope": "17O", "quadrupole_coupling_size_MHz": 10.2, "highest_NQR_line_MHz": 2.98}, "O7": {"Vzz_1e21_V_per_m2": -14.5, "asymmetry": 0.0, "Vzz_axis": "at 88° to its shortest bond (to C)", "isotope": "17O", "quadrupole_coupling_size_MHz": 9.0, "highest_NQR_line_MHz": 2.7}, "F1": {"Vzz_1e21_V_per_m2": 28.0, "asymmetry": 0.03}, "F2": {"Vzz_1e21_V_per_m2": 28.8, "asymmetry": 0.09}, "F3": {"Vzz_1e21_V_per_m2": 26.6, "asymmetry": 0.09}}}, "ground_state": {"method": "r²SCAN+rVV10", "program": "dft", "energy_above_hull_meV_per_atom": 235, "magnetic_order": "none"}, "notes_on_the_results": {"notes": ["By Löwdin's projections, O2's p orbital along the axis of Vzz holds 1.86 electrons, and the two across it 1.43 each on average; O5's p orbital along the axis of Vzz holds 1.26 electrons, and the two across it 1.72 each on average; O6's p orbital along the axis of Vzz holds 1.26 electrons, and the two across it 1.72 each on average. These counts move charge from anions to cations, so they compare only between sites with like neighbours, and to about 0.03 electron. In our tests such counts followed large changes of a gradient, but not always those of about 10%.", "Where the asymmetry is near 1, Vzz's sign and axis say little.", "The remaining notes are on the crystal's structure and ground state.", "Its volume ends 7% smaller than in the measured structure from which it began. The calculation leaves out thermal and zero-point expansion."]}, "run_times": {"this_property": ["r²SCAN+rVV10 single point with electric field gradients (68 atoms, 72 k-points): 28 s on 16 vCPUs (AMD EPYC).", "r²SCAN+rVV10 single point (68 atoms, 72 k-points): 1.8 min on 16 vCPUs (Intel Xeon).", "Together these used 36 vCPU-minutes."]}}